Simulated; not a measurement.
{"formula": "Sr2ZnWO6", "space_group": "P2_1/c", "property": "electric field gradients and quadrupole couplings", "method": {"name": "r²SCAN", "program": "dft", "known_error": "In our tests on 74 crystals, 83 quadrupole couplings of various elements lay typically 10% from the measured ones, and within 25% four times in five, though small ones can be far off."}, "notes": ["The gradients are for atoms at rest. Vzz is the tensor's principal value of largest size. A coupling is the size of eQVzz/h, for the isotope's tabulated quadrupole moment Q (Stone, IAEA, INDC(NDS)-0833, 2021). A site's number counts its element's sites in the structure's order.", "Spin–orbit coupling is left out, which can move the gradients at and beside W. In our tests it moved some heavy elements' by next to nothing, and Bi's in Bi₂Se₃ by over half.", "We haven't compared a gradient at W with measurement, so the known error doesn't cover it.", "The remaining notes are on the crystal's structure and ground state.", "In a wide-gap oxide of Ti, V, Nb, Ta, Mo or W, the gap in r²SCAN is typically 0 to 15% below the measured edge of absorption, by our tests.", "With spin–orbit coupling a gap in r²SCAN is usually too narrow, so it needn't be nearer the real one than the gap without."], "structure": {"cell": {"a": 5.627, "b": 5.606, "c": 9.713, "beta": 125.34}, "sites": [["Sr", "4e", 0.2524, 0.017, 0.7495], ["Zn", "2a", 0, 0, 0], ["W", "2d", 0.5, 0, 0.5], ["O", "4e", 0.2077, 0.0062, 0.2609], ["O", "4e", 0.2666, 0.7172, 0.0274], ["O", "4e", 0.3124, 0.2372, 0.0277]], "relaxed_in": "r²SCAN", "starting_structure": "a measured one from the Crystallography Open Database"}, "values": {"sites": {"Sr": {"Vzz_1e21_V_per_m2": -3.32, "asymmetry": 0.57, "isotope": "87Sr", "quadrupole_coupling_size_MHz": 24.5, "highest_NQR_line_MHz": 3.98}, "Zn": {"Vzz_1e21_V_per_m2": 0.34, "asymmetry": 0.18, "Vzz_axis": "at 52° to its shortest bond (to O)", "isotope": "67Zn", "quadrupole_coupling_size_MHz": 1.01, "highest_NQR_line_MHz": 0.301}, "W": {"Vzz_1e21_V_per_m2": 1.42, "asymmetry": 0.63}, "O1": {"Vzz_1e21_V_per_m2": 2.57, "asymmetry": 0.32, "isotope": "17O", "quadrupole_coupling_size_MHz": 1.59, "highest_NQR_line_MHz": 0.468}, "O2": {"Vzz_1e21_V_per_m2": 2.51, "asymmetry": 0.28, "isotope": "17O", "quadrupole_coupling_size_MHz": 1.55, "highest_NQR_line_MHz": 0.459}, "O3": {"Vzz_1e21_V_per_m2": 2.55, "asymmetry": 0.29, "isotope": "17O", "quadrupole_coupling_size_MHz": 1.58, "highest_NQR_line_MHz": 0.467}}}, "ground_state": {"method": "r²SCAN", "program": "dft", "energy_above_hull_meV_per_atom": 0, "magnetic_order": "none"}, "run_times": {"this_property": ["r²SCAN single point with electric field gradients (20 atoms, 150 k-points): 8 s on 16 vCPUs (AMD EPYC)."]}}